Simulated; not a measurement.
{"formula": "MgIr4Zn2Ge", "space_group": "P4/mmm", "property": "Bader charges", "method": {"name": "r²SCAN, with Bader's analysis of the density", "program": "our DFT code", "known_error": "In our tests on over 100 crystals, our DFT code's and VASP's mean charges of an element differed by 0.01 e in the median, and by about 0.3 e at most, in perchlorates, where our DFT code's match a calculation with all the electrons."}, "notes": ["Sites are numbered by element in the order of the structure's list, and are given only where an element's atoms differ by 0.05 e or more.", "A Bader charge is not an oxidation state: in a salt it's usually smaller, and in an alloy it also counts how the atoms share the space.", "Our own script averages the atoms' charges, and gives any maximum of the density on a bond between two like atoms of a non-metal or metalloid to those atoms.", "Electrons between the atoms, as in an electride, count as an atom's unless the density has a maximum there.", "The values leave out spin–orbit coupling."], "values": {"mean_charges_e": {"Mg": 1.63, "Ir": -0.89, "Zn": 0.6, "Ge": 0.73}, "charges_of_unlike_sites_e": {"Zn1": 0.66, "Zn2": 0.54}, "mean_basin_volumes_Å3": {"Mg": 4.6, "Ir": 18.9, "Zn": 9.7, "Ge": 10.8}}, "structure": {"cell": {"a": 4.269, "c": 6.068}, "sites": [["Mg", "1a", 0, 0, 0], ["Ir", "4i", 0, 0.5, 0.26], ["Zn", "1b", 0, 0, 0.5], ["Zn", "1c", 0.5, 0.5, 0], ["Ge", "1d", 0.5, 0.5, 0.5]], "relaxed_in": "r²SCAN", "starting_structure": "a calculated one from the Open Quantum Materials Database"}, "ground_state": {"method": "r²SCAN", "program": "our DFT code", "energy_above_hull_meV_per_atom": 5, "magnetic_order": "none"}, "run_times": {"this_property": ["Our DFT code, r²SCAN single point with Bader charges (8 atoms, 768 k-points): 23 s on 4 vCPUs (AMD EPYC)."]}}